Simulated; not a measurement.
{"defect": "Cl in place of O", "place": "2.4 Å from the electrode's outer plane at interface 1", "stack": "amorphous HfO₂ and amorphous SiO₂ between TiN(001) electrodes with 1.7 more O per nm²", "series": ["Cl in place of O, in a stack of amorphous HfO₂ and amorphous SiO₂ between TiN(001) electrodes with 1.7 more O per nm², by its depth", "Impurities in place of O at interface 1, in a stack of amorphous HfO₂ and amorphous SiO₂ between TiN(001) electrodes with 1.7 more O per nm², by the element"], "model": "The clean cell has 311 atoms and an area of 116 Å², with sides of 10.8 and 10.8 Å. It repeats the electrode and the oxide with no vacuum, so it's a shorted capacitor with two interfaces, whose outer planes of metal are 23.0 Å apart. The amorphous HfO₂ lies at interface 1 and reaches 12.2 Å from it, and the amorphous SiO₂ at interface 2. The electrode is 5 atomic planes of rock-salt TiN(001). It has r²SCAN's lattice. The oxide has 2 O atoms beyond its formula for each interface. So thin a glass lies partly in layers along the electrodes. The clean stack has fields of its own, which a charged defect feels: its bands fall towards the boundary between the oxides from both sides, by about 1.2 eV through the SiO₂. The learned potential PET-MAD melted the oxide and cooled it over 19 ps to its bulk's density, with springs that kept the electrode whole, the silica fully bonded and the layers from mixing. r²SCAN took the lowest of 3 such stacks, tried 56 local disturbances on it (none of the last round lowered it by over 0.06 eV), and relaxed its atoms and period. It is one model, and a real interface has many structures. A barrier comes from a straight line through the oxide's inner potentials, extended towards the metal, though in a glass they can bend. ", "method": "Plane-wave PAW DFT, with waves that fade out about a cutoff of 510 eV and end at 561, a shifted 2×2×1 k-mesh and 0.2 eV of Gaussian smearing, extrapolated to none. The meta-GGA r²SCAN relaxed all the atoms. The screened hybrid HSE06, the meta-GGA LAK and the GGA PBEsol are single points on its structures. Each functional's last run had a search for lower electronic states, and a free spin unless a note says otherwise. A hybrid gives the oxide the widest gap of these, and is the least suited to the metal. The learned potential PET-MAD relaxed 14 starts at this site. r²SCAN relaxed 3 of the resulting forms. Before r²SCAN's lowest form was chosen, another learned potential relaxed 64 distortions of the best so far, and r²SCAN relaxed 3 of the new forms that it gave. The lattice is the clean stack's. Every formation energy includes r²SCAN's step to a 4×4×1 mesh, which is +0.03 eV. The oxide's band edges are its bulk's in the same functional, lined up by the potential at its inner atoms. A glass's lie in the tails of its bands. The cell is neutral, so any charge on the defect comes from the electrodes, whose Fermi level sets it. Every value is for this cell's 8.6 × 10¹³ defects per cm², with no correction to a lone defect. Inside the oxide that density favours smaller charges, lowers a positive defect's levels and raises a negative one's. No value has vibrations or temperature.", "known_errors": "Against 10 measured barriers for electrons, in stacks with stoichiometric interfaces, HSE06 was 1.34 eV off on average (42% of their size), mostly too low. That failed our check, as it did no better between like cases than predicting no change. Against 8 measured barriers for electrons, in stacks with oxidised interfaces, HSE06 was 0.80 eV off on average (25% of their size), mostly too low. That failed our check, as it did no better between like cases than predicting no change. A defect's shift of the barrier had the measured sign in 9 of 9 cases in HSE06, as a median over sites, though 7 of those medians were under 0.1 eV. No formation energy or size of a shift was checked. Where this model's barriers differ from a real gate's, a defect inside the oxide can take another charge there, and its energy differs by about its charge times that. In r²SCAN, doubling the cell's area (at one k-point) lowered the formation energies of charged defects inside the oxide by 0.07 to 0.21 eV in HfO₂ (four cases, averaging 3.5% of their mean size) and by 0.4 to 0.5 eV in SiO₂ (three, 23%). It moved two in amorphous Al₂O₃ by −0.1 and +0.7 eV, the second of which had rebuilt the small cell's glass, and two at an interface by up to 0.06 eV. A harder search, from other random starts, agreed within 0.02 eV in 22 of 23 sampled cases, and lowered one O vacancy in a glass by 1.4 eV (23%). Both used only PET-MAD. Further starts from another learned potential lowered 5 of 50 cases by over 0.1 eV, by a median of 0.4 eV (19%) and up to 4.8, and the method says whether this case had those. No search annealed, so a lower form can still be missed, above all in a glass.", "notes": ["In r²SCAN the bonding also changed over 5 Å from the defect (8 bonds), which is particular to this model, and the bands' shifts include that dipole. Atoms there moved by up to 0.8 Å, so in another cell the energy could differ by half an eV or more."], "conventions": "A formation energy exchanges atoms with Cl₂ molecules and O₂ molecules. Edges and peaks count from the Fermi level, and the near atoms' places from the defect, with z rising through the oxide from interface 1 to 2. The barrier runs from the Fermi level to the oxide's conduction edge. The bands' shift fades towards a far electrode because the two are shorted. The barrier's shift follows that of the bands back to the nearer interface, and a positive one raises the electrode's effective work function. A peak is one in the density of Kohn–Sham states on the oxide's atoms near the defect, between −5 and +2.8 eV, and isn't a charge transition level. An orbital of both spins that lay wholly on those atoms would count as two states.", "the_site_in_the_clean_stack_in_r²SCAN": [{"atom": "O181", "bonds_angstrom": ["Hf 1.95", "Ti 2.08", "Hf 2.09"], "bader_charge": -1.32}], "formation_energy_eV": {"HSE06": 4.63, "LAK": 4.88, "r²SCAN": 4.67, "PBEsol": 4.28}, "shift_of_that_barrier_eV": {"HSE06": -0.29, "LAK": -0.29, "r²SCAN": -0.28, "PBEsol": -0.26}, "agreement_of_the_functionals": {"formation_energy": "the same sign in all, with a spread of 0.60 eV, or 13% of its mean size", "shift_of_the_barrier": "the same sign in all, with a spread of 0.03 eV, or 11% of its mean size"}, "relaxed_structure": {"r²SCAN": {"bonds_angstrom": {"Cl312": {"Hf132": 2.35, "Hf174": 2.51, "Ti110": 2.69}}, "new_bonds_between_host_atoms_angstrom": {"Hf132–O219": 2.06, "Hf133–O193": 2.36, "Hf137–O178": 2.51, "O150–Hf220": 2.49, "O154–Hf227": 2.77, "Hf199–O213": 2.28}, "broken_bonds_angstrom": {"Hf132–O160": 3.67, "Hf132–O232": 3.2, "Hf133–O183": 3.71, "Hf133–O184": 2.9, "O144–Hf182": 3.01, "Hf156–O213": 3.28, "O203–Hf227": 3.09}, "largest_move_of_a_host_atom_angstrom": {"within 5 Å": 1.25, "beyond": 0.85}, "near_atoms_angstrom": {"Cl312": [0.0, 0.0, 0.0], "Hf132": [1.22, 1.72, 1.04], "Hf174": [-2.5, 0.18, -0.15], "O232": [2.41, -0.89, -0.39], "Ti110": [-0.11, 0.7, -2.59], "O214": [-1.97, -1.83, -0.4], "N107": [0.25, -1.37, -2.52], "O160": [-1.7, 2.36], "O162": [-2.39, 0.18, 2.0], "N108": [-2.23, 0.3, -2.33], "O309": [-2.32, 2.27, -0.26], "O180": [-0.22, 2.73, 1.88], "Hf156": [2.18, -2.35, 0.91], "N105": [1.9, 1.14, -2.5], "O183": [1.29, 2.95], "Ti109": [2.27, -0.94, -2.51], "Ti118": [-1.85, -1.81, -2.47]}}}, "other_minima_without_the_electronic_search": {"r²SCAN": [{"eV_higher": 0.06, "bonded_to": "two Hf and one Ti"}, {"eV_higher": 0.66, "bonded_to": "two Hf and one Ti"}, {"eV_higher": 1.14, "bonded_to": "one Hf and one Ti"}]}, "electrons": {"HSE06": {"oxide_edges_nearest_the_defect_in_the_clean_stack_eV": {"valence": -4.2}, "those_edges_as_the_layer_of_defects_shifts_them_eV": {"valence": -4.35, "conduction": 1.2}, "peaks_that_it_adds_in_that_gap": "none found", "bader_electrons_gained_by_the_electrode": 0.52, "bader_charges": {"Cl312": -0.7, "Hf132": 2.63, "Hf174": 2.63, "Ti110": 1.88}, "their_changes_from_the_clean_stack": {"Hf132": -0.11, "Hf174": -0.07, "Ti110": -0.13}, "spin_on_the_near_atoms_muB": 0.0, "shift_of_the_oxide's_bands_eV_by_distance_from_that_interface": {"5 Å": -0.16, "8 Å": -0.2, "11 Å": -0.29, "15 Å": -0.21, "19 Å": -0.08}}, "LAK": {"oxide_edges_nearest_the_defect_in_the_clean_stack_eV": {"valence": -3.5}, "those_edges_as_the_layer_of_defects_shifts_them_eV": {"valence": -3.66, "conduction": 0.93}, "peaks_that_it_adds_in_that_gap": "none found", "bader_electrons_gained_by_the_electrode": 0.52, "bader_charges": {"Cl312": -0.71, "Hf132": 2.63, "Hf174": 2.65, "Ti110": 1.9}, "their_changes_from_the_clean_stack": {"Hf132": -0.11, "Hf174": -0.06, "Ti110": -0.12}, "spin_on_the_near_atoms_muB": 0.0, "shift_of_the_oxide's_bands_eV_by_distance_from_that_interface": {"5 Å": -0.16, "8 Å": -0.19, "11 Å": -0.28, "15 Å": -0.2, "19 Å": -0.08}}, "r²SCAN": {"oxide_edges_nearest_the_defect_in_the_clean_stack_eV": {"valence": -3.36}, "those_edges_as_the_layer_of_defects_shifts_them_eV": {"valence": -3.51, "conduction": 0.93}, "peaks_that_it_adds_in_that_gap": "none found", "bader_electrons_gained_by_the_electrode": 0.5, "bader_charges": {"Cl312": -0.7, "Hf132": 2.58, "Hf174": 2.59, "Ti110": 1.83}, "their_changes_from_the_clean_stack": {"Hf132": -0.11, "Hf174": -0.07, "Ti110": -0.12}, "spin_on_the_near_atoms_muB": 0.0, "shift_of_the_oxide's_bands_eV_by_distance_from_that_interface": {"5 Å": -0.16, "8 Å": -0.18, "11 Å": -0.27, "15 Å": -0.2, "19 Å": -0.08}}, "PBEsol": {"oxide_edges_nearest_the_defect_in_the_clean_stack_eV": {"valence": -2.92}, "those_edges_as_the_layer_of_defects_shifts_them_eV": {"valence": -3.06, "conduction": 0.83}, "peaks_that_it_adds_in_that_gap": "none found", "bader_electrons_gained_by_the_electrode": 0.46, "bader_charges": {"Cl312": -0.66, "Hf132": 2.46, "Hf174": 2.46, "Ti110": 1.73}, "their_changes_from_the_clean_stack": {"Hf132": -0.11, "Hf174": -0.07, "Ti110": -0.11}, "spin_on_the_near_atoms_muB": 0.0, "shift_of_the_oxide's_bands_eV_by_distance_from_that_interface": {"5 Å": -0.15, "8 Å": -0.17, "11 Å": -0.25, "15 Å": -0.18, "19 Å": -0.07}}}, "run_times": ["search of the defect's forms with the learned potential PET-MAD (311 atoms): 254 s on 16 vCPUs (AMD EPYC).", "relaxation with r²SCAN, 8 runs (311 atoms): 142 to 1,086 s each on 16 vCPUs (AMD EPYC, Intel Xeon).", "single point with r²SCAN, 4 runs (311 atoms): 397 to 982 s each on 32 vCPUs (AMD EPYC).", "relaxations with a learned potential, and not DFT (311 atoms): 13 s on one shared H100.", "single point with HSE06 (311 atoms): 339 s on one H100.", "single point with HSE06 (311 atoms): 320 s on one H200.", "single point with LAK, 2 runs (311 atoms): 738 to 1,395 s each on 32 vCPUs (AMD EPYC).", "single point with PBEsol, 2 runs (311 atoms): 500 to 711 s each on 32 vCPUs (AMD EPYC)."]}